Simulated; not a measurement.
{"formula": "FrHCl6", "space_group": "C2/m", "property": "relaxed structure and formation energy", "method": {"name": "r²SCAN+rVV10", "program": "dft", "known_error": "On layered crystals in our tests, it missed measured formation enthalpies by 0.08 eV per atom and volumes by 1.9% on average."}, "notes": ["The values with spin–orbit coupling rest on a further run, with no atom moved. All the others leave it out.", "The hull is built from a list of measured and predicted phases of these elements, in the same method. Most of those were relaxed by a learned potential and then loosely by DFT, which in a few left the potential's cell as it was.", "A label such as Cl1 counts that element's sites, in the structure's order.", "The formation energy is relative to bcc Fr (a calculated form, as the solid has never been made), H₂ molecules and Cl₂ molecules.", "Nearly all the compounds of Fr from which the hull is built are copies of like elements' compounds, so a missing competing phase is likelier than usual.", "Francium has no stable isotope, so this crystal is radioactive.", "The gap of a halide in r²SCAN+rVV10 is typically 25 to 35% too narrow, by our tests."], "structure": {"cell": {"a": 8.732, "b": 6.477, "c": 7.975, "beta": 94.79}, "sites": [["Fr", "2a", 0, 0, 0], ["H", "2b", 0, 0.5, 0], ["Cl", "4i", 0.1619, 0, 0.4404], ["Cl", "4i", 0.3582, 0, 0.3178], ["Cl", "4i", 0.3758, 0, 0.8487]], "relaxed_in": "r²SCAN+rVV10", "before_relaxation": {"source": "a guess, made by putting other elements into another crystal's structure, with its cell estimated from like compounds, by learned potentials and a fit to DFT's volumes", "space_group": "P-1", "cell": {"a": 5.531, "b": 5.691, "c": 10.266, "alpha": 75.79, "beta": 89.51, "gamma": 71.6}, "sites": [["Fr", "1a", 0, 0, 0], ["H", "1e", 0.5, 0.5, 0], ["Cl", "2i", 0.2117, 0.2314, 0.5629], ["Cl", "2i", 0.2825, 0.8767, 0.6931], ["Cl", "2i", 0.3648, 0.4053, 0.8996]]}}, "values": {"formation_energy_eV_per_atom": -0.844, "energy_above_hull_meV_per_atom": 27, "band_gap_eV": 2.68, "gap_is_direct": false, "least_direct_gap_eV": 2.72, "density_g_per_cm3": 3.23, "volume_Å3_per_atom": 28.09, "magnetic_order": "none", "formation_energy_with_spin_orbit_eV_per_atom": -0.844, "band_gap_with_spin_orbit_eV": 2.66, "least_direct_gap_with_spin_orbit_eV": 2.7, "dimensions_of_bonding": 2, "is_polar": false, "nearest_neighbours_Å": {"H–Cl": 1.55, "Cl–Cl": 2.04, "Fr–Cl": 3.59}, "neighbours": {"Fr": "10 Cl (6 at 3.59, 2 at 3.67 and 2 at 3.86 Å) [4 more Cl at 4.36 Å]", "H": "2 Cl at 1.55 Å (180° apart)", "Cl1": "1 Cl at 2.04 Å and 1 Fr at 3.67 Å", "Cl2": "1 Cl at 2.04 Å and 1 Fr at 3.86 Å", "Cl3": "1 H at 1.55 Å and 3 Fr at 3.59 Å"}, "lowest_mixture_of_other_formulas": [{"formula": "FrCl5", "space_group": "C2/m", "share_of_atoms": 0.75, "formation_energy_eV_per_atom": -0.95, "structure_is_by_analogy": true}, {"formula": "HCl", "space_group": "Cmc2_1", "share_of_atoms": 0.25, "formation_energy_eV_per_atom": -0.632, "structure_is_from": "the Materials Project"}], "energy_above_that_mixture_meV_per_atom": 27}, "notes_on_the_results": {"notes": ["DFT reaches this structure both by itself and after a learned potential has taken the relaxation's first steps. No distortion of lower symmetry was looked for, except any that an order of spins or orbitals brings, so the crystal may be unstable against one.", "The crystal's relaxation began in space group P-1 with 8 atoms in the primitive cell, and ended within 0.03 Å of the higher symmetry of space group C2/m.", "The strongest bonds, judged by their lengths, form layers, and the shortest contact between those is Cl–Cl at 3.06 Å.", "No other structure of this formula was found to lie lower.", "No moments survive from a start with parallel spins.", "The band gap is indirect, from a point near k = (0.62, 0.03, 0.17) to a point near k = (0.45, 0.03, −0.39). The least direct gap lies at a point near k = (0.6, 0.03, 0.13). Here k is in the reciprocal axes of the conventional cell."]}, "run_times": {"relaxation_and_ground_state": ["The learned potential PET-MAD, first guess at the structure, which DFT may not use (8 atoms): 13 s on 4 vCPUs (AMD EPYC).", "r²SCAN+rVV10 single point, 3 runs (8 atoms, 32 k-points): from 36 s to 1.7 min (spin-polarised) on 4 vCPUs (Intel Xeon), summing to 3.9 min.", "r²SCAN+rVV10 relaxation, unconverged (8 atoms, 32 k-points, 30 steps): 4.0 min on 16 vCPUs (Intel Xeon).", "r²SCAN+rVV10 relaxation, 5 runs (8 atoms): from 14 s (32 k-points, 3 steps) to 5.6 min (24 k-points, 38 steps) on 16 vCPUs, summing to 9.0 min.", "r²SCAN+rVV10 single point with band energies, 2 runs (8 atoms, 48 k-points): 13 s (bands at 85 k-points) and 19 s (bands at 156 k-points) on 16 vCPUs (Intel Xeon).", "r²SCAN+rVV10+SOC single point with band energies (8 atoms, 32 k-points, bands at 17 k-points): 28 s on 16 vCPUs (Intel Xeon).", "Together these used 4.0 vCPU-hours."]}}